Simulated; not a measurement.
{"formula": "CuI2Cl", "space_group": "P2_1/m", "property": "Bader charges", "method": {"name": "r²SCAN+rVV10, with Bader's analysis of the density", "program": "our DFT code", "known_error": "In our tests on over 100 crystals, our DFT code's and VASP's mean charges of an element differed by 0.01 e in the median, and by about 0.3 e at most, in perchlorates, where our DFT code's match a calculation with all the electrons."}, "notes": ["A Bader charge is not an oxidation state: in a salt it's usually smaller, and in an alloy it also counts how the atoms share the space.", "Our own script averages the atoms' charges, and gives any maximum of the density on a bond between two like atoms of a non-metal or metalloid to those atoms.", "The values leave out spin–orbit coupling.", "The remaining notes are on the crystal's structure and ground state.", "r²SCAN binds monovalent Cu in halides too weakly against divalent Cu and the metal, by 0.3 to 0.5 eV for each Cu atom in our tests against measurement. So it makes the real CuCl, CuBr and CuI unstable, and halides with less Cu too stable."], "caution": "The crystal's structure or ground state is in some doubt; see the notes after the results.", "structure": {"cell": {"a": 3.99, "b": 12.019, "c": 5.002, "beta": 101.77}, "sites": [["Cu", "2e", 0.0881, 0.25, 0.3723], ["I", "4f", 0.1696, 0.0798, 0.6817], ["Cl", "2e", 0.5349, 0.25, 0.1238]], "relaxed_in": "r²SCAN+rVV10", "starting_structure": "a calculated one from the Alexandria database"}, "values": {"mean_charges_e": {"Cu": 0.56, "I": 0.02, "Cl": -0.61}, "mean_basin_volumes_Å3": {"Cu": 14.9, "I": 37.6, "Cl": 27.3}}, "ground_state": {"method": "r²SCAN+rVV10", "program": "our DFT code", "energy_above_hull_meV_per_atom": 68, "magnetic_order": "none"}, "notes_on_the_results": {"notes": ["The remaining notes are on the crystal's structure and ground state.", "The crystal's relaxation moved far from the starting structure.", "At its size, the gap in r²SCAN+rVV10 is typically 20 to 40% too narrow, by our tests, and can be under half the real one."]}, "run_times": {"this_property": ["Our DFT code, r²SCAN+rVV10 single point with Bader charges (8 atoms, 160 k-points): 55 s on 4 vCPUs (Intel Xeon)."]}}